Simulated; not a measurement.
{"formula": "CaSnSiO5", "space_group": "C2/c", "property": "large polarons", "method": {"name": "r²SCAN, by Fröhlich's model and Feynman's solution of it, from the band masses, the Born charges and the vibrations at Γ", "program": "dft", "known_error": "In our tests on six simple semiconductors and halides, the electrons' coupling lay within 20% of the value that follows from measurements in five (listed by Devreese, arXiv:cond-mat/0004497) and was half of it in CuCl (whose measured phonon we took from memory), and holes, edges of d or f bands and compounds of Pb, Bi or Po weren't tested."}, "notes": ["Spin–orbit coupling is left out. Where an edge is made of the levels of Sn, other than s levels, it can change that carrier's mass severalfold, and the other values change with the mass.", "Masses are in electron masses, at the polar phonons' energy from each band edge, and α is the Fröhlich coupling. The model leaves out short-range forces, which can trap a carrier whatever its α.", "Here k is in the reciprocal vectors of the cell that is given.", "The remaining notes are on the crystal's structure and ground state.", "The gap in r²SCAN is typically 20 to 30% too narrow, by our tests."], "caution": "Some of these results are doubtful; see the notes after them.", "values": {"electron_frohlich_coupling": 3.02, "electron_polaron_binding_meV": 151, "electron_polaron_mass_m_e": 0.85, "hole_frohlich_coupling": 8.29, "hole_polaron_binding_meV": null, "hole_polaron_mass_m_e": null, "mean_longitudinal_polar_phonon_meV": 48}, "structure": {"cell": {"a": 6.696, "b": 8.902, "c": 7.172, "beta": 113.5}, "sites": [["Ca", "4e", 0, 0.3369, 0.25], ["Sn", "4a", 0, 0, 0], ["Si", "4e", 0, 0.6813, 0.25], ["O", "4e", 0, 0.0876, 0.25], ["O", "8f", 0.1093, 0.2131, 0.628], ["O", "8f", 0.1752, 0.4334, 0.9123]], "relaxed_in": "r²SCAN", "starting_structure": "a measured one from the Crystallography Open Database"}, "ground_state": {"method": "r²SCAN", "program": "dft", "energy_above_hull_meV_per_atom": 0, "magnetic_order": "none"}, "notes_on_the_results": {"notes": ["ε∞ is 3.21 and ε₀ is 18.3, and 1/ε∞ − 1/ε₀, as a mean over directions, is 0.246. The longitudinal polar modes that screen most lie between 10 and 123 meV. One mean stands for them only roughly.", "Electrons, at Γ: the conductivity mass is 0.44, and α uses ⟨√m⟩² = 0.44. Summed over the polar modes, α is 3.02, and with a mean phonon of 48 meV the length √(ħ/2mω) is 13.4 Å. The polaron is bound by 151 meV, and its mass is 0.85.", "Holes, at the zone-boundary point k = (0.5, 0.5, 0): the conductivity mass is 2.8, and α uses ⟨√m⟩² = 3.7. Summed over the polar modes, α is 8.29, and with a mean phonon of 50 meV the length √(ħ/2mω) is 4.6 Å. The polaron is bound by 507 meV, and its mass is 290. With the band's anisotropy, the coupling adds to the polaron's mass, to first order, as α = 12.31 would in a round band. By direction and band, the masses run from about 1.1 to 40 or more, so one mass stands for them only roughly. The polaron's binding and mass count as no value, since so strongly coupled a carrier may well trap itself and hop, which a large polaron's model doesn't describe. Another valley at Γ, 0.07 eV further from the gap, is left out.", "Each band within 0.12 eV of an edge is calculated out to 0.4 Å⁻¹ from it, and interpolated smoothly between the calculated directions. The conductivity mass is from the carriers' mean squared speed in those bands, by Boltzmann's weights. Their kT is set to two fifths of the phonons' energy, so that a parabolic band's current would be carried at that energy.", "For the coupling and the range of masses, a band is taken as a parabola in each direction, which understates α and the polaron's mass where it flattens further out. Where it doesn't reach the phonons' energy, the parabola is fitted where it comes nearest to that, and is rough. In the coupling, a split-off band counts by its Boltzmann factor at 300 K, or is left out if it's over 0.04 eV away and flat in some direction. A polaron's mass is the conductivity mass times the factor that Feynman's whole solution gives for the ellipsoid that best fits its band.", "The lowest vibration at Γ, at 17 cm⁻¹, is too near zero to tell whether the crystal would distort."]}, "run_times": {"this_property": ["r²SCAN DFPT Γ-point phonons, permittivity and Born charges with their ground state (16 atoms, 48 k-points, 48-point k-mesh for the density and further k-points of its own for the field's response): 27 s on 16 vCPUs (AMD EPYC).", "r²SCAN single point with band energies, 2 runs (16 atoms, 48 k-points): 7 s (bands at 105 k-points) and 10 s (bands at 189 k-points) on 16 vCPUs (AMD EPYC).", "r²SCAN single point with band energies, 21 runs (16 atoms, 48 k-points): from 6 s to 40 s (both of those: bands at 10 k-points) on 4 vCPUs, summing to 5.3 min.", "Together these used 33 vCPU-minutes."]}}